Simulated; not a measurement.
{"material": "amorphous Hf₀.₆Sc₀.₄O₁.₈ on 4H-SiC", "family": "amorphous insulators on GaN and silicon carbide", "design": {"channel": "4H-SiC", "host": "Hf", "guest": "Sc", "share": 0.4, "nitrogen": 0}, "what": "one periodic stack of amorphous Hf₀.₆Sc₀.₄O₁.₈ and 4H-SiC(0001), with two interfaces", "formula": "Hf21Sc14C120H24O75Si120", "method": "Quenched from the melt with the learned potential PET-MAD, and partly relaxed in r²SCAN with the channel's inner planes held. The barriers use this stack's line-up, HSE06 edges for the channel, and dielectric-dependent PBE0 edges for the vibrating glass. The channel is two mirrored halves, whose backs are capped with hydrogen and face each other across a gap.", "check_against_measurements": {"summary": "Barriers for holes were compared with 18 photoemission values from three groups, mostly of simple oxides on GaN. A change of insulator within one group's values was 0.63 eV off, against 1.03 eV for predicting no change, but among the metal oxides alone it was hardly better than predicting no change. Barriers for electrons failed the same check (1.6 eV off, no better than no change), and oxynitrides, the interface's own dipole and the other properties are unchecked.", "properties": {"barrier for holes": {"bar": "missed, with an error in a change of 0.63 eV, where 0.5 was allowed and predicting no change gives 1.03", "least_change_taken_as_resolved": "0.65 eV"}}, "failed": {"barrier for electrons": "an error in a change of 1.63 eV, against a bar of 0.50 and 1.60 for predicting no change"}}, "known_limit": "Against 12 measured cases on GaN and SiC, ten of this method's conduction edges were within about 0.8 eV, as often high as low. MgO's was about 3 eV too low, and that of an oxide of Al and Ti 1.5 eV too high. So a change in the barrier for electrons between insulators was no better than predicting none.", "caveats": ["By our own rule, a cell is partly crystallised if its cations' strongest Bragg peak is over half a perfect crystal's. Glassy ones have 0.15 to 0.4 of it, and some lie between.", "The hybrid's gaps of these glasses can miss those of real films by about 2 eV either way. Silica's is 9.9 eV against a measured 8.9 (Afanas'ev and Stesmans, 2000), and MgO's barriers on GaN are 2.3 eV for holes and 0.1 for electrons, against a measured 1.2 and 2.8 (Supardan and colleagues, 2019)."], "against_photoemission": "This very pair wasn't compared. In the check's HfO₂ on 4H-SiC, the insulator's conduction edge over the channel's valence edge is 0.23 eV above one group's measured value, and the barrier for holes is 0.57 eV above one group's measured value. This design may miss by another amount.", "quench_ps": 13.8, "partly_crystallised": false, "strongest_bragg_peak_of_the_cations": 0.367, "barriers_ev": {"electrons": 0.599, "holes": 2.336}, "r2scan_gap_at_one_k_point_ev": 2.725, "largest_force_left_ev_angstrom": 0.119, "structure_from_learned_potential": {"lattice_angstrom": [[9.228, 5.328, 0.0], [-9.228, 5.328, 0.0], [0.0, 0.0, 43.998]], "sites_fractional": [["Si", 0.9971, 0.5029, 0.6244], ["Si", 0.1659, 0.8397, 0.6239], ["Si", 0.9967, 0.0049, 0.622], ["Si", 0.1687, 0.3395, 0.6241], ["Si", 0.3331, 0.6649, 0.6236], ["Si", 0.3333, 0.1726, 0.6231], ["Si", 0.5018, 0.503, 0.6234], ["Si", 0.6666, 0.8407, 0.6228], ["Si", 0.4959, 0.0015, 0.6229], ["Si", 0.663, 0.3335, 0.6233], ["Si", 0.8314, 0.6675, 0.622], ["Si", 0.8365, 0.1757, 0.6234], ["C", 0.1662, 0.6704, 0.6107], ["C", 0.3315, 0.0035, 0.6086], ["C", 0.1651, 0.1707, 0.6093], ["C", 0.3343, 0.5016, 0.6085], ["C", 0.4973, 0.8348, 0.6089], ["C", 0.4997, 0.3364, 0.6083], ["C", 0.6672, 0.6722, 0.6092], ["C", 0.8323, 0.0062, 0.6083], ["C", 0.6654, 0.1674, 0.6094], ["C", 0.8316, 0.5012, 0.6086], ["C", 0.9986, 0.8366, 0.6089], ["C", 0.0024, 0.3397, 0.609], ["Si", 0.1665, 0.6672, 0.5665], ["Si", 0.333, 0.0005, 0.5658], ["Si", 0.1665, 0.1677, 0.566], ["Si", 0.3333, 0.5, 0.5658], ["Si", 0.4993, 0.8333, 0.5658], ["Si", 0.4999, 0.3338, 0.5658], ["Si", 0.6665, 0.6675, 0.5659], ["Si", 0.8331, 0.0012, 0.5655], ["Si", 0.6664, 0.1666, 0.566], ["Si", 0.833, 0.4999, 0.5658], ["Si", 1.0, 0.8339, 0.5657], ["Si", 0.0006, 0.3346, 0.566], ["C", 0.1667, 0.5, 0.5514], ["C", 0.3333, 0.8333, 0.5514], ["C", 0.1667, 1.0, 0.5514], ["C", 0.3333, 0.3333, 0.5514], ["C", 0.5, 0.6667, 0.5514], ["C", 0.5, 0.1667, 0.5514], ["C", 0.6667, 0.5, 0.5514], ["C", 0.8333, 0.8333, 0.5514], ["C", 0.6667, 1.0, 0.5514], ["C", 0.8333, 0.3333, 0.5514], ["C", 0.0, 0.6667, 0.5514], ["C", 0.0, 0.1667, 0.5514], ["Si", 0.1667, 0.5, 0.5084], ["Si", 0.3333, 0.8333, 0.5084], ["Si", 0.1667, 1.0, 0.5084], ["Si", 0.3333, 0.3333, 0.5084], ["Si", 0.5, 0.6667, 0.5084], ["Si", 0.5, 0.1667, 0.5084], ["Si", 0.6667, 0.5, 0.5084], ["Si", 0.8333, 0.8333, 0.5084], ["Si", 0.6667, 1.0, 0.5084], ["Si", 0.8333, 0.3333, 0.5084], ["Si", 0.0, 0.6667, 0.5084], ["Si", 0.0, 0.1667, 0.5084], ["C", 0.1667, 0.6667, 0.4941], ["C", 0.3333, 0.0, 0.4941], ["C", 0.1667, 0.1667, 0.4941], ["C", 0.3333, 0.5, 0.4941], ["C", 0.5, 0.8333, 0.4941], ["C", 0.5, 0.3333, 0.4941], ["C", 0.6667, 0.6667, 0.4941], ["C", 0.8333, 0.0, 0.4941], ["C", 0.6667, 0.1667, 0.4941], ["C", 0.8333, 0.5, 0.4941], ["C", 0.0, 0.8333, 0.4941], ["C", 0.0, 0.3333, 0.4941], ["Si", 0.1667, 0.6667, 0.4512], ["Si", 0.3333, 0.0, 0.4512], ["Si", 0.1667, 0.1667, 0.4512], ["Si", 0.3333, 0.5, 0.4512], ["Si", 0.5, 0.8333, 0.4512], ["Si", 0.5, 0.3333, 0.4512], ["Si", 0.6667, 0.6667, 0.4512], ["Si", 0.8333, 0.0, 0.4512], ["Si", 0.6667, 0.1667, 0.4512], ["Si", 0.8333, 0.5, 0.4512], ["Si", 0.0, 0.8333, 0.4512], ["Si", 0.0, 0.3333, 0.4512], ["C", 1.0, 0.5, 0.437], ["C", 0.1667, 0.8333, 0.437], ["C", 0.0, 0.0, 0.437], ["C", 0.1667, 0.3333, 0.437], ["C", 0.3333, 0.6667, 0.437], ["C", 0.3333, 0.1667, 0.437], ["C", 0.5, 0.5, 0.437], ["C", 0.6667, 0.8333, 0.437], ["C", 0.5, 1.0, 0.437], ["C", 0.6667, 0.3333, 0.437], ["C", 0.8333, 0.6667, 0.437], ["C", 0.8333, 0.1667, 0.437], ["Si", 1.0, 0.5, 0.3939], ["Si", 0.1667, 0.8333, 0.3939], ["Si", 0.0, 0.0, 0.3939], ["Si", 0.1667, 0.3333, 0.3939], ["Si", 0.3333, 0.6667, 0.3939], ["Si", 0.3333, 0.1667, 0.3939], ["Si", 0.5, 0.5, 0.3939], ["Si", 0.6667, 0.8333, 0.3939], ["Si", 0.5, 1.0, 0.3939], ["Si", 0.6667, 0.3333, 0.3939], ["Si", 0.8333, 0.6667, 0.3939], ["Si", 0.8333, 0.1667, 0.3939], ["C", 0.1667, 0.6667, 0.3796], ["C", 0.3333, 0.0, 0.3796], ["C", 0.1667, 0.1667, 0.3796], ["C", 0.3333, 0.5, 0.3796], ["C", 0.5, 0.8333, 0.3796], ["C", 0.5, 0.3333, 0.3796], ["C", 0.6667, 0.6667, 0.3796], ["C", 0.8333, 0.0, 0.3796], ["C", 0.6667, 0.1667, 0.3796], ["C", 0.8333, 0.5, 0.3796], ["C", 0.0, 0.8333, 0.3796], ["C", 0.0, 0.3333, 0.3796], ["H", 0.1667, 0.6667, 0.3553], ["H", 0.3333, 0.0, 0.3553], ["H", 0.1667, 0.1667, 0.3553], ["H", 0.3333, 0.5, 0.3553], ["H", 0.5, 0.8333, 0.3553], ["H", 0.5, 0.3333, 0.3553], ["H", 0.6667, 0.6667, 0.3553], ["H", 0.8333, 0.0, 0.3553], ["H", 0.6667, 0.1667, 0.3553], ["H", 0.8333, 0.5, 0.3553], ["H", 0.0, 0.8333, 0.3553], ["H", 0.0, 0.3333, 0.3553], ["Si", 0.9987, 0.4979, 0.0005], ["Si", 0.1686, 0.8302, 0.0008], ["Si", 0.0012, 0.0034, 0.9998], ["Si", 0.1706, 0.3374, 0.9988], ["Si", 0.3339, 0.6682, 0.0009], ["Si", 0.3328, 0.1671, 0.0001], ["Si", 0.5009, 0.5003, 0.9982], ["Si", 0.6647, 0.832, 0.0002], ["Si", 0.5008, 0.9998, 0.0025], ["Si", 0.6669, 0.3303, 0.0], ["Si", 0.8312, 0.6675, 0.9997], ["Si", 0.8361, 0.1666, 0.9987], ["C", 0.1656, 0.6639, 0.0149], ["C", 0.3325, 0.9997, 0.0146], ["C", 0.1675, 0.1686, 0.014], ["C", 0.3367, 0.5027, 0.0139], ["C", 0.4999, 0.8331, 0.0153], ["C", 0.501, 0.3337, 0.0136], ["C", 0.6659, 0.6661, 0.0141], ["C", 0.833, 0.9995, 0.0136], ["C", 0.6697, 0.1665, 0.0146], ["C", 0.8322, 0.5, 0.0135], ["C", 0.0012, 0.834, 0.0134], ["C", 0.0009, 0.3328, 0.0139], ["Si", 0.1664, 0.6659, 0.0576], ["Si", 0.3328, 0.0001, 0.0575], ["Si", 0.1668, 0.1672, 0.057], ["Si", 0.3341, 0.5004, 0.0569], ["Si", 0.5001, 0.833, 0.0578], ["Si", 0.5002, 0.3337, 0.0569], ["Si", 0.6662, 0.6663, 0.057], ["Si", 0.8333, 0.0002, 0.0569], ["Si", 0.6677, 0.1669, 0.0574], ["Si", 0.8329, 0.5, 0.057], ["Si", 0.0001, 0.8336, 0.0569], ["Si", 0.0002, 0.333, 0.0569], ["C", 0.1667, 0.5, 0.0714], ["C", 0.3333, 0.8333, 0.0714], ["C", 0.1667, 1.0, 0.0714], ["C", 0.3333, 0.3333, 0.0714], ["C", 0.5, 0.6667, 0.0714], ["C", 0.5, 0.1667, 0.0714], ["C", 0.6667, 0.5, 0.0714], ["C", 0.8333, 0.8333, 0.0714], ["C", 0.6667, 1.0, 0.0714], ["C", 0.8333, 0.3333, 0.0714], ["C", 0.0, 0.6667, 0.0714], ["C", 0.0, 0.1667, 0.0714], ["Si", 0.1667, 0.5, 0.1145], ["Si", 0.3333, 0.8333, 0.1145], ["Si", 0.1667, 1.0, 0.1145], ["Si", 0.3333, 0.3333, 0.1145], ["Si", 0.5, 0.6667, 0.1145], ["Si", 0.5, 0.1667, 0.1145], ["Si", 0.6667, 0.5, 0.1145], ["Si", 0.8333, 0.8333, 0.1145], ["Si", 0.6667, 1.0, 0.1145], ["Si", 0.8333, 0.3333, 0.1145], ["Si", 0.0, 0.6667, 0.1145], ["Si", 0.0, 0.1667, 0.1145], ["C", 0.1667, 0.6667, 0.1288], ["C", 0.3333, 0.0, 0.1288], ["C", 0.1667, 0.1667, 0.1288], ["C", 0.3333, 0.5, 0.1288], ["C", 0.5, 0.8333, 0.1288], ["C", 0.5, 0.3333, 0.1288], ["C", 0.6667, 0.6667, 0.1288], ["C", 0.8333, 0.0, 0.1288], ["C", 0.6667, 0.1667, 0.1288], ["C", 0.8333, 0.5, 0.1288], ["C", 0.0, 0.8333, 0.1288], ["C", 0.0, 0.3333, 0.1288], ["Si", 0.1667, 0.6667, 0.1717], ["Si", 0.3333, 0.0, 0.1717], ["Si", 0.1667, 0.1667, 0.1717], ["Si", 0.3333, 0.5, 0.1717], ["Si", 0.5, 0.8333, 0.1717], ["Si", 0.5, 0.3333, 0.1717], ["Si", 0.6667, 0.6667, 0.1717], ["Si", 0.8333, 0.0, 0.1717], ["Si", 0.6667, 0.1667, 0.1717], ["Si", 0.8333, 0.5, 0.1717], ["Si", 0.0, 0.8333, 0.1717], ["Si", 0.0, 0.3333, 0.1717], ["C", 1.0, 0.5, 0.1859], ["C", 0.1667, 0.8333, 0.1859], ["C", 0.0, 0.0, 0.1859], ["C", 0.1667, 0.3333, 0.1859], ["C", 0.3333, 0.6667, 0.1859], ["C", 0.3333, 0.1667, 0.1859], ["C", 0.5, 0.5, 0.1859], ["C", 0.6667, 0.8333, 0.1859], ["C", 0.5, 1.0, 0.1859], ["C", 0.6667, 0.3333, 0.1859], ["C", 0.8333, 0.6667, 0.1859], ["C", 0.8333, 0.1667, 0.1859], ["Si", 1.0, 0.5, 0.2289], ["Si", 0.1667, 0.8333, 0.2289], ["Si", 0.0, 0.0, 0.2289], ["Si", 0.1667, 0.3333, 0.2289], ["Si", 0.3333, 0.6667, 0.2289], ["Si", 0.3333, 0.1667, 0.2289], ["Si", 0.5, 0.5, 0.2289], ["Si", 0.6667, 0.8333, 0.2289], ["Si", 0.5, 1.0, 0.2289], ["Si", 0.6667, 0.3333, 0.2289], ["Si", 0.8333, 0.6667, 0.2289], ["Si", 0.8333, 0.1667, 0.2289], ["C", 0.1667, 0.6667, 0.2432], ["C", 0.3333, 0.0, 0.2432], ["C", 0.1667, 0.1667, 0.2432], ["C", 0.3333, 0.5, 0.2432], ["C", 0.5, 0.8333, 0.2432], ["C", 0.5, 0.3333, 0.2432], ["C", 0.6667, 0.6667, 0.2432], ["C", 0.8333, 0.0, 0.2432], ["C", 0.6667, 0.1667, 0.2432], ["C", 0.8333, 0.5, 0.2432], ["C", 0.0, 0.8333, 0.2432], ["C", 0.0, 0.3333, 0.2432], ["H", 0.1667, 0.6667, 0.2676], ["H", 0.3333, 0.0, 0.2676], ["H", 0.1667, 0.1667, 0.2676], ["H", 0.3333, 0.5, 0.2676], ["H", 0.5, 0.8333, 0.2676], ["H", 0.5, 0.3333, 0.2676], ["H", 0.6667, 0.6667, 0.2676], ["H", 0.8333, 0.0, 0.2676], ["H", 0.6667, 0.1667, 0.2676], ["H", 0.8333, 0.5, 0.2676], ["H", 0.0, 0.8333, 0.2676], ["H", 0.0, 0.3333, 0.2676], ["Sc", 0.9375, 0.0731, 0.9214], ["O", 0.0619, 0.7343, 0.9091], ["O", 0.6624, 0.3319, 0.66], ["O", 0.7424, 0.7658, 0.7788], ["Sc", 0.8471, 0.32, 0.9319], ["O", 0.506, 0.5046, 0.6601], ["O", 0.3145, 0.1885, 0.78], ["O", 0.6437, 0.9792, 0.7158], ["Hf", 0.1503, 0.6394, 0.9319], ["Sc", 0.3458, 0.0423, 0.6871], ["Sc", 0.4541, 0.6742, 0.8731], ["O", 0.2604, 0.518, 0.8518], ["O", 0.6048, 0.4435, 0.8383], ["Hf", 0.2481, 0.4355, 0.8087], ["Hf", 0.5833, 0.9031, 0.8149], ["O", 0.0601, 0.6396, 0.8469], ["O", 0.9467, 0.694, 0.7188], ["O", 0.9846, 0.7178, 0.7843], ["Sc", 0.8307, 0.0319, 0.6878], ["O", 0.4352, 0.4706, 0.7879], ["O", 0.3497, 0.8477, 0.7194], ["O", 0.3322, 0.6859, 0.9633], ["O", 0.3277, 0.7051, 0.906], ["O", 0.7124, 0.1304, 0.8252], ["Hf", 0.8729, 0.5139, 0.7537], ["O", 0.6651, 0.2821, 0.9056], ["O", 0.0002, 0.1774, 0.7151], ["O", 0.5089, 0.1791, 0.8461], ["O", 0.5827, 0.9115, 0.861], ["O", 0.4973, 0.998, 0.9652], ["O", 0.8279, 0.6782, 0.9621], ["O", 0.8242, 0.7261, 0.836], ["Hf", 0.6582, 0.1185, 0.8729], ["O", 0.8553, 0.1917, 0.6608], ["O", 0.5508, 0.1742, 0.7826], ["O", 0.1072, 0.6411, 0.7503], ["O", 0.4763, 0.9899, 0.6606], ["O", 0.5056, 0.501, 0.9608], ["O", 0.4034, 0.228, 0.9063], ["Hf", 0.516, 0.0113, 0.7492], ["Sc", 0.4864, 0.8286, 0.6842], ["Hf", 0.148, 0.1722, 0.7423], ["Hf", 0.6699, 0.8276, 0.7427], ["O", 0.5051, 0.007, 0.9089], ["O", 0.3465, 0.3242, 0.7254], ["O", 0.3341, 0.1746, 0.6599], ["Sc", 0.6548, 0.6477, 0.9303], ["O", 0.8148, 0.3623, 0.8553], ["O", 0.1575, 0.9918, 0.7131], ["O", 0.3438, 0.6571, 0.661], ["Sc", 0.3004, 0.3249, 0.9287], ["O", 0.1038, 0.274, 0.7764], ["O", 0.8775, 0.0116, 0.8162], ["Hf", 0.6937, 0.3215, 0.8168], ["O", 0.166, 0.8141, 0.9633], ["O", 0.8882, 0.4007, 0.7188], ["O", 0.9947, 0.4958, 0.9629], ["Hf", 0.5008, 0.3211, 0.7526], ["O", 0.823, 0.1566, 0.9002], ["Hf", 0.8975, 0.1878, 0.7955], ["Sc", 0.0239, 0.3669, 0.6917], ["O", 0.4854, 0.8076, 0.7689], ["O", 0.3904, 0.893, 0.8206], ["O", 0.4766, 0.15, 0.7253], ["O", 0.9086, 0.8702, 0.9059], ["O", 0.6819, 0.4585, 0.7276], ["O", 0.668, 0.3117, 0.9625], ["Sc", 0.7952, 0.4774, 0.6873], ["O", 0.6671, 0.8634, 0.66], ["O", 0.4914, 0.6786, 0.7185], ["O", 0.0357, 0.3162, 0.829], ["O", 0.1589, 0.8577, 0.6616], ["O", 0.0011, 0.0041, 0.9624], ["Hf", 0.5703, 0.387, 0.8818], ["O", 0.9837, 0.4964, 0.6618], ["O", 0.0421, 0.9748, 0.7643], ["O", 0.5341, 0.6977, 0.8284], ["Hf", 0.4969, 0.8412, 0.9341], ["O", 0.9766, 0.9971, 0.6597], ["Sc", 0.9161, 0.7197, 0.8763], ["O", 0.3007, 0.9257, 0.772], ["Hf", 0.2974, 0.6556, 0.7445], ["O", 0.6883, 0.4626, 0.7836], ["O", 0.239, 0.5949, 0.7912], ["O", 0.864, 0.3648, 0.7863], ["Hf", 0.6309, 0.5985, 0.8085], ["O", 0.1214, 0.2058, 0.9078], ["Hf", 0.3552, 0.0689, 0.8105], ["Sc", 0.006, 0.8367, 0.941], ["O", 0.177, 0.3544, 0.6616], ["O", 0.6481, 0.8236, 0.9631], ["Hf", 0.4969, 0.1585, 0.9358], ["O", 0.1496, 0.935, 0.8246], ["O", 0.1853, 0.3483, 0.9626], ["O", 0.8285, 0.867, 0.7127], ["O", 0.3407, 0.1701, 0.9627], ["Hf", 0.1174, 0.8404, 0.7471], ["Sc", 0.36, 0.4733, 0.6901], ["Hf", 0.9509, 0.8809, 0.8056], ["O", 0.4671, 0.4951, 0.8971], ["Hf", 0.9767, 0.8382, 0.6858], ["O", 0.2061, 0.4848, 0.7175], ["Hf", 0.0364, 0.4533, 0.8609], ["Sc", 0.173, 0.7384, 0.8099], ["O", 0.0308, 0.4566, 0.9066], ["O", 0.8438, 0.1708, 0.9612], ["O", 0.838, 0.6655, 0.6601], ["O", 0.6017, 0.7752, 0.9078], ["O", 0.7117, 0.0273, 0.7717], ["O", 0.7437, 0.5684, 0.8986]]}, "structure_after_r2scan": {"lattice_angstrom": [[9.228, 5.328, 0.0], [-9.228, 5.328, 0.0], [0.0, 0.0, 43.998]], "sites_fractional": [["Si", 0.9974, 0.4998, 0.624], ["Si", 0.1661, 0.837, 0.6234], ["Si", 0.9964, 0.0013, 0.6219], ["Si", 0.1691, 0.3365, 0.6235], ["Si", 0.3328, 0.6622, 0.6232], ["Si", 0.3337, 0.1701, 0.6228], ["Si", 0.5019, 0.5009, 0.6229], ["Si", 0.6665, 0.8379, 0.6225], ["Si", 0.4962, 0.9984, 0.6227], ["Si", 0.6632, 0.3315, 0.623], ["Si", 0.8317, 0.6648, 0.6217], ["Si", 0.8367, 0.1724, 0.6232], ["C", 0.1661, 0.668, 0.6105], ["C", 0.3322, 0.0016, 0.6086], ["C", 0.1651, 0.1676, 0.6093], ["C", 0.3343, 0.4994, 0.6082], ["C", 0.4975, 0.8324, 0.6086], ["C", 0.4998, 0.3342, 0.6081], ["C", 0.6676, 0.6701, 0.609], ["C", 0.8326, 0.0036, 0.6082], ["C", 0.6657, 0.1653, 0.6095], ["C", 0.8318, 0.4988, 0.6085], ["C", 0.9988, 0.8341, 0.6086], ["C", 0.0023, 0.3369, 0.6089], ["Si", 0.1665, 0.6668, 0.5664], ["Si", 0.3331, 0.0001, 0.5657], ["Si", 0.1664, 0.1671, 0.566], ["Si", 0.3334, 0.4996, 0.5657], ["Si", 0.4993, 0.8329, 0.5658], ["Si", 0.4999, 0.3334, 0.5657], ["Si", 0.6666, 0.6672, 0.5658], ["Si", 0.8331, 0.0008, 0.5655], ["Si", 0.6664, 0.1661, 0.5661], ["Si", 0.833, 0.4995, 0.5657], ["Si", 0.9999, 0.8334, 0.5656], ["Si", 0.0006, 0.3341, 0.566], ["C", 0.1667, 0.5, 0.5514], ["C", 0.3333, 0.8333, 0.5514], ["C", 0.1667, 1.0, 0.5514], ["C", 0.3333, 0.3333, 0.5514], ["C", 0.5, 0.6667, 0.5514], ["C", 0.5, 0.1667, 0.5514], ["C", 0.6667, 0.5, 0.5514], ["C", 0.8333, 0.8333, 0.5514], ["C", 0.6667, 1.0, 0.5514], ["C", 0.8333, 0.3333, 0.5514], ["C", 0.0, 0.6667, 0.5514], ["C", 0.0, 0.1667, 0.5514], ["Si", 0.1667, 0.5, 0.5084], ["Si", 0.3333, 0.8333, 0.5084], ["Si", 0.1667, 1.0, 0.5084], ["Si", 0.3333, 0.3333, 0.5084], ["Si", 0.5, 0.6667, 0.5084], ["Si", 0.5, 0.1667, 0.5084], ["Si", 0.6667, 0.5, 0.5084], ["Si", 0.8333, 0.8333, 0.5084], ["Si", 0.6667, 1.0, 0.5084], ["Si", 0.8333, 0.3333, 0.5084], ["Si", 0.0, 0.6667, 0.5084], ["Si", 0.0, 0.1667, 0.5084], ["C", 0.1667, 0.6667, 0.4941], ["C", 0.3333, 0.0, 0.4941], ["C", 0.1667, 0.1667, 0.4941], ["C", 0.3333, 0.5, 0.4941], ["C", 0.5, 0.8333, 0.4941], ["C", 0.5, 0.3333, 0.4941], ["C", 0.6667, 0.6667, 0.4941], ["C", 0.8333, 0.0, 0.4941], ["C", 0.6667, 0.1667, 0.4941], ["C", 0.8333, 0.5, 0.4941], ["C", 0.0, 0.8333, 0.4941], ["C", 0.0, 0.3333, 0.4941], ["Si", 0.1667, 0.6667, 0.4512], ["Si", 0.3333, 0.0, 0.4512], ["Si", 0.1667, 0.1667, 0.4512], ["Si", 0.3333, 0.5, 0.4512], ["Si", 0.5, 0.8333, 0.4512], ["Si", 0.5, 0.3333, 0.4512], ["Si", 0.6667, 0.6667, 0.4512], ["Si", 0.8333, 0.0, 0.4512], ["Si", 0.6667, 0.1667, 0.4512], ["Si", 0.8333, 0.5, 0.4512], ["Si", 0.0, 0.8333, 0.4512], ["Si", 0.0, 0.3333, 0.4512], ["C", 1.0, 0.5, 0.437], ["C", 0.1667, 0.8333, 0.437], ["C", 0.0, 0.0, 0.437], ["C", 0.1667, 0.3333, 0.437], ["C", 0.3333, 0.6667, 0.437], ["C", 0.3333, 0.1667, 0.437], ["C", 0.5, 0.5, 0.437], ["C", 0.6667, 0.8333, 0.437], ["C", 0.5, 1.0, 0.437], ["C", 0.6667, 0.3333, 0.437], ["C", 0.8333, 0.6667, 0.437], ["C", 0.8333, 0.1667, 0.437], ["Si", 1.0, 0.5, 0.3939], ["Si", 0.1667, 0.8333, 0.3939], ["Si", 0.0, 0.0, 0.3939], ["Si", 0.1667, 0.3333, 0.3939], ["Si", 0.3333, 0.6667, 0.3939], ["Si", 0.3333, 0.1667, 0.3939], ["Si", 0.5, 0.5, 0.3939], ["Si", 0.6667, 0.8333, 0.3939], ["Si", 0.5, 1.0, 0.3939], ["Si", 0.6667, 0.3333, 0.3939], ["Si", 0.8333, 0.6667, 0.3939], ["Si", 0.8333, 0.1667, 0.3939], ["C", 0.1667, 0.6667, 0.3796], ["C", 0.3333, 0.0, 0.3796], ["C", 0.1667, 0.1667, 0.3796], ["C", 0.3333, 0.5, 0.3796], ["C", 0.5, 0.8333, 0.3796], ["C", 0.5, 0.3333, 0.3796], ["C", 0.6667, 0.6667, 0.3796], ["C", 0.8333, 0.0, 0.3796], ["C", 0.6667, 0.1667, 0.3796], ["C", 0.8333, 0.5, 0.3796], ["C", 0.0, 0.8333, 0.3796], ["C", 0.0, 0.3333, 0.3796], ["H", 0.1667, 0.6667, 0.3553], ["H", 0.3333, 0.0, 0.3553], ["H", 0.1667, 0.1667, 0.3553], ["H", 0.3333, 0.5, 0.3553], ["H", 0.5, 0.8333, 0.3553], ["H", 0.5, 0.3333, 0.3553], ["H", 0.6667, 0.6667, 0.3553], ["H", 0.8333, 0.0, 0.3553], ["H", 0.6667, 0.1667, 0.3553], ["H", 0.8333, 0.5, 0.3553], ["H", 0.0, 0.8333, 0.3553], ["H", 0.0, 0.3333, 0.3553], ["Si", 0.9982, 0.4964, 0.0005], ["Si", 0.1682, 0.8286, 0.0006], ["Si", 0.0011, 0.0018, 0.9996], ["Si", 0.1698, 0.3351, 0.9987], ["Si", 0.3332, 0.6664, 0.0009], ["Si", 0.3328, 0.1653, 1.0], ["Si", 0.5002, 0.4983, 0.9984], ["Si", 0.6646, 0.8305, 0.0002], ["Si", 0.5002, 0.9979, 0.0025], ["Si", 0.6665, 0.3287, 0.0], ["Si", 0.8306, 0.6656, 0.9996], ["Si", 0.8359, 0.1648, 0.9988], ["C", 0.1652, 0.6626, 0.0148], ["C", 0.3323, 0.9982, 0.0145], ["C", 0.1673, 0.1669, 0.0138], ["C", 0.3357, 0.5008, 0.0137], ["C", 0.4997, 0.8316, 0.0152], ["C", 0.5007, 0.3321, 0.0136], ["C", 0.6655, 0.6645, 0.014], ["C", 0.833, 0.998, 0.0135], ["C", 0.6691, 0.1648, 0.0145], ["C", 0.8317, 0.4987, 0.0135], ["C", 0.0008, 0.8325, 0.0133], ["C", 0.0007, 0.3315, 0.0138], ["Si", 0.1663, 0.6656, 0.0575], ["Si", 0.3326, 0.9997, 0.0574], ["Si", 0.1667, 0.1668, 0.0569], ["Si", 0.3339, 0.5001, 0.0568], ["Si", 0.5, 0.8327, 0.0577], ["Si", 0.5001, 0.3334, 0.0568], ["Si", 0.6661, 0.6659, 0.057], ["Si", 0.8332, 0.9999, 0.0569], ["Si", 0.6676, 0.1666, 0.0573], ["Si", 0.8326, 0.4997, 0.0569], ["Si", 0.0, 0.8333, 0.0568], ["Si", 0.0002, 0.3328, 0.0568], ["C", 0.1667, 0.5, 0.0714], ["C", 0.3333, 0.8333, 0.0714], ["C", 0.1667, 1.0, 0.0714], ["C", 0.3333, 0.3333, 0.0714], ["C", 0.5, 0.6667, 0.0714], ["C", 0.5, 0.1667, 0.0714], ["C", 0.6667, 0.5, 0.0714], ["C", 0.8333, 0.8333, 0.0714], ["C", 0.6667, 1.0, 0.0714], ["C", 0.8333, 0.3333, 0.0714], ["C", 0.0, 0.6667, 0.0714], ["C", 0.0, 0.1667, 0.0714], ["Si", 0.1667, 0.5, 0.1145], ["Si", 0.3333, 0.8333, 0.1145], ["Si", 0.1667, 1.0, 0.1145], ["Si", 0.3333, 0.3333, 0.1145], ["Si", 0.5, 0.6667, 0.1145], ["Si", 0.5, 0.1667, 0.1145], ["Si", 0.6667, 0.5, 0.1145], ["Si", 0.8333, 0.8333, 0.1145], ["Si", 0.6667, 1.0, 0.1145], ["Si", 0.8333, 0.3333, 0.1145], ["Si", 0.0, 0.6667, 0.1145], ["Si", 0.0, 0.1667, 0.1145], ["C", 0.1667, 0.6667, 0.1288], ["C", 0.3333, 0.0, 0.1288], ["C", 0.1667, 0.1667, 0.1288], ["C", 0.3333, 0.5, 0.1288], ["C", 0.5, 0.8333, 0.1288], ["C", 0.5, 0.3333, 0.1288], ["C", 0.6667, 0.6667, 0.1288], ["C", 0.8333, 0.0, 0.1288], ["C", 0.6667, 0.1667, 0.1288], ["C", 0.8333, 0.5, 0.1288], ["C", 0.0, 0.8333, 0.1288], ["C", 0.0, 0.3333, 0.1288], ["Si", 0.1667, 0.6667, 0.1717], ["Si", 0.3333, 0.0, 0.1717], ["Si", 0.1667, 0.1667, 0.1717], ["Si", 0.3333, 0.5, 0.1717], ["Si", 0.5, 0.8333, 0.1717], ["Si", 0.5, 0.3333, 0.1717], ["Si", 0.6667, 0.6667, 0.1717], ["Si", 0.8333, 0.0, 0.1717], ["Si", 0.6667, 0.1667, 0.1717], ["Si", 0.8333, 0.5, 0.1717], ["Si", 0.0, 0.8333, 0.1717], ["Si", 0.0, 0.3333, 0.1717], ["C", 1.0, 0.5, 0.1859], ["C", 0.1667, 0.8333, 0.1859], ["C", 0.0, 0.0, 0.1859], ["C", 0.1667, 0.3333, 0.1859], ["C", 0.3333, 0.6667, 0.1859], ["C", 0.3333, 0.1667, 0.1859], ["C", 0.5, 0.5, 0.1859], ["C", 0.6667, 0.8333, 0.1859], ["C", 0.5, 1.0, 0.1859], ["C", 0.6667, 0.3333, 0.1859], ["C", 0.8333, 0.6667, 0.1859], ["C", 0.8333, 0.1667, 0.1859], ["Si", 1.0, 0.5, 0.2289], ["Si", 0.1667, 0.8333, 0.2289], ["Si", 0.0, 0.0, 0.2289], ["Si", 0.1667, 0.3333, 0.2289], ["Si", 0.3333, 0.6667, 0.2289], ["Si", 0.3333, 0.1667, 0.2289], ["Si", 0.5, 0.5, 0.2289], ["Si", 0.6667, 0.8333, 0.2289], ["Si", 0.5, 1.0, 0.2289], ["Si", 0.6667, 0.3333, 0.2289], ["Si", 0.8333, 0.6667, 0.2289], ["Si", 0.8333, 0.1667, 0.2289], ["C", 0.1667, 0.6667, 0.2432], ["C", 0.3333, 0.0, 0.2432], ["C", 0.1667, 0.1667, 0.2432], ["C", 0.3333, 0.5, 0.2432], ["C", 0.5, 0.8333, 0.2432], ["C", 0.5, 0.3333, 0.2432], ["C", 0.6667, 0.6667, 0.2432], ["C", 0.8333, 0.0, 0.2432], ["C", 0.6667, 0.1667, 0.2432], ["C", 0.8333, 0.5, 0.2432], ["C", 0.0, 0.8333, 0.2432], ["C", 0.0, 0.3333, 0.2432], ["H", 0.1667, 0.6667, 0.2676], ["H", 0.3333, 0.0, 0.2676], ["H", 0.1667, 0.1667, 0.2676], ["H", 0.3333, 0.5, 0.2676], ["H", 0.5, 0.8333, 0.2676], ["H", 0.5, 0.3333, 0.2676], ["H", 0.6667, 0.6667, 0.2676], ["H", 0.8333, 0.0, 0.2676], ["H", 0.6667, 0.1667, 0.2676], ["H", 0.8333, 0.5, 0.2676], ["H", 0.0, 0.8333, 0.2676], ["H", 0.0, 0.3333, 0.2676], ["Sc", 0.9404, 0.0713, 0.9217], ["O", 0.0615, 0.7302, 0.9091], ["O", 0.663, 0.3301, 0.6597], ["O", 0.742, 0.7473, 0.778], ["Sc", 0.8486, 0.3177, 0.9326], ["O", 0.5073, 0.5023, 0.6596], ["O", 0.3183, 0.1762, 0.7799], ["O", 0.643, 0.9659, 0.7159], ["Hf", 0.1508, 0.6366, 0.9322], ["Sc", 0.3472, 0.0372, 0.6863], ["Sc", 0.4536, 0.6671, 0.8737], ["O", 0.2582, 0.5113, 0.8516], ["O", 0.598, 0.4278, 0.8381], ["Hf", 0.2425, 0.4242, 0.8089], ["Hf", 0.5878, 0.8919, 0.8153], ["O", 0.0578, 0.6254, 0.8476], ["O", 0.9449, 0.6845, 0.7179], ["O", 0.9904, 0.7019, 0.7835], ["Sc", 0.8299, 0.0245, 0.6877], ["O", 0.4295, 0.4642, 0.7881], ["O", 0.3494, 0.8353, 0.7194], ["O", 0.3314, 0.6823, 0.9632], ["O", 0.3283, 0.7023, 0.906], ["O", 0.7161, 0.1196, 0.8253], ["Hf", 0.8739, 0.5002, 0.7532], ["O", 0.6672, 0.2775, 0.9056], ["O", 0.0037, 0.1675, 0.7148], ["O", 0.5109, 0.165, 0.8457], ["O", 0.5858, 0.9039, 0.861], ["O", 0.4967, 0.9943, 0.9651], ["O", 0.8274, 0.6753, 0.9619], ["O", 0.8258, 0.7089, 0.8351], ["Hf", 0.6602, 0.1114, 0.873], ["O", 0.8564, 0.1849, 0.6606], ["O", 0.5518, 0.1589, 0.7825], ["O", 0.1059, 0.6255, 0.7466], ["O", 0.4758, 0.9823, 0.6604], ["O", 0.5036, 0.497, 0.9609], ["O", 0.4058, 0.2237, 0.9062], ["Hf", 0.5166, 0.9971, 0.7494], ["Sc", 0.4851, 0.8187, 0.6839], ["Hf", 0.1484, 0.159, 0.7423], ["Hf", 0.6697, 0.8137, 0.7422], ["O", 0.5094, 0.0036, 0.9089], ["O", 0.3475, 0.3078, 0.7248], ["O", 0.3353, 0.1715, 0.6598], ["Sc", 0.6542, 0.6427, 0.9309], ["O", 0.8136, 0.3521, 0.855], ["O", 0.1604, 0.9816, 0.7131], ["O", 0.3419, 0.6522, 0.6604], ["Sc", 0.3019, 0.3191, 0.9293], ["O", 0.1033, 0.2603, 0.7766], ["O", 0.8744, 0.9935, 0.8152], ["Hf", 0.6933, 0.309, 0.8165], ["O", 0.1655, 0.8121, 0.9631], ["O", 0.8879, 0.3894, 0.7179], ["O", 0.9939, 0.4941, 0.9629], ["Hf", 0.5022, 0.3041, 0.7516], ["O", 0.83, 0.1576, 0.8997], ["Hf", 0.8976, 0.1743, 0.7957], ["Sc", 0.0261, 0.3593, 0.691], ["O", 0.4864, 0.7941, 0.7686], ["O", 0.3928, 0.8795, 0.8202], ["O", 0.4801, 0.1362, 0.7248], ["O", 0.9099, 0.8679, 0.9056], ["O", 0.6832, 0.4459, 0.7274], ["O", 0.6675, 0.3098, 0.9624], ["Sc", 0.799, 0.4736, 0.6868], ["O", 0.6666, 0.8587, 0.6597], ["O", 0.4914, 0.6661, 0.7179], ["O", 0.0325, 0.3026, 0.8295], ["O", 0.1602, 0.8546, 0.6611], ["O", 0.0018, 0.0013, 0.9621], ["Hf", 0.5726, 0.383, 0.8822], ["O", 0.9845, 0.4903, 0.6614], ["O", 0.043, 0.96, 0.7637], ["O", 0.5375, 0.6883, 0.8292], ["Hf", 0.4971, 0.8368, 0.9345], ["O", 0.9753, 0.9897, 0.6595], ["Sc", 0.9177, 0.717, 0.8766], ["O", 0.3016, 0.9126, 0.7718], ["Hf", 0.2971, 0.6417, 0.7441], ["O", 0.6851, 0.4484, 0.7835], ["O", 0.231, 0.5814, 0.7905], ["O", 0.8619, 0.3496, 0.7855], ["Hf", 0.6266, 0.5834, 0.8083], ["O", 0.1253, 0.2011, 0.9073], ["Hf", 0.3558, 0.0542, 0.8103], ["Sc", 0.0064, 0.8335, 0.9411], ["O", 0.1785, 0.3489, 0.661], ["O", 0.6487, 0.8207, 0.963], ["Hf", 0.4986, 0.1544, 0.936], ["O", 0.1487, 0.9194, 0.8236], ["O", 0.1827, 0.3428, 0.9623], ["O", 0.828, 0.8583, 0.7122], ["O", 0.3413, 0.1667, 0.9625], ["Hf", 0.1207, 0.8257, 0.746], ["Sc", 0.361, 0.4579, 0.6898], ["Hf", 0.9486, 0.8632, 0.8043], ["O", 0.4664, 0.4889, 0.8969], ["Hf", 0.9783, 0.8325, 0.6855], ["O", 0.2086, 0.471, 0.7172], ["Hf", 0.0347, 0.4404, 0.8617], ["Sc", 0.1734, 0.7266, 0.8113], ["O", 0.0323, 0.453, 0.9072], ["O", 0.8432, 0.1672, 0.9612], ["O", 0.8405, 0.6616, 0.6596], ["O", 0.6007, 0.7687, 0.9081], ["O", 0.7135, 0.0143, 0.7715], ["O", 0.7442, 0.5656, 0.8985]]}, "definitions": "The barrier for holes is the channel's valence edge less the insulator's, and that for electrons is the insulator's conduction edge less the channel's. By our own rule, the glass's valence edge passes over one filled level for every 20 anions, which in oxides usually puts it 0.2 to 0.7 eV under the highest, and with nitrogen can put it further. Its conduction edge passes over up to as many empty levels that are spread over fewer than ten atoms.", "run_times": ["r²SCAN and HSE06 on the channel's crystal (8 atoms): 8 s on 16 vCPUs (Intel Xeon).", "melt, quench and vibrations of the glass with PET-MAD, 6 runs (98 atoms): 1,134 to 1,281 s each on 4 vCPUs (Intel Xeon).", "r²SCAN relaxation of the glass in the DFT code, 6 runs (98 atoms): 154 to 332 s each on 16 vCPUs (AMD EPYC, Intel Xeon).", "levels of the glass in the DFT code, once with HSE06 and twice with dielectric-dependent PBE0, 6 runs (98 atoms): 350 to 711 s each on 16 vCPUs (AMD EPYC, Intel Xeon).", "melt and quench of the insulator on the channel with PET-MAD, 10 runs (278 atoms): 705 to 1,762 s each on 16 vCPUs (AMD EPYC, Intel Xeon).", "r²SCAN relaxation of the stack in the DFT code, 10 runs (374 atoms): 239 to 683 s each on 16 vCPUs (Intel Xeon)."]}